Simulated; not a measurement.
{"material": "amorphous Sn₄₄Ga₂₉In₂₇ oxide", "family": "amorphous oxide semiconductors", "design": {"base": "Sn", "second": "Ga", "second_percent": 29, "third": "In", "third_percent": 27, "fourth": null, "fourth_percent": 0}, "nominal_atomic_percent": {"Ga": 10.66, "In": 9.93, "O": 63.24, "Sn": 16.18}, "method": "One cell of this glass, which learned potentials quenched from the melt and DFT then relaxed. One cell's values scatter about the glass's. Springs kept the hot anions from pairing. So fast a quench leaves more disorder than a real glass has, and the composition may really crystallise or unmix. VASP then calculated the cells in r²SCAN+rVV10 at one k-point, without spin. A cell counts as relaxed if no force is over 0.15 eV/Å. A learned potential proposes how the ions follow a strain or a field, and directions in which it slides are pinned. That can leave one cell's modulus a fifth too high. The moduli are Voigt's averages, an upper bound. Neighbours are counted within 1.32 times the cation's usual distance to its three nearest anions, and their means are over the cations. The mean bond length averages each kind of bond's median. The formation energy is from the elements' crystals and molecules, whose runs had their own cutoff and k-meshes, with no correction. The electrons' responses are plain r²SCAN's. ε∞ is from our DFT code, by perturbation theory on a 3×3×3 mesh, with the cells as VASP had relaxed them. The ions' part of κ is VASP's, with Born charges from a finite field at one k-point. The spectrum is VASP's, of independent electrons on a 3×3×3 mesh, with the empty bands raised by HSE06's shift. Tauc's line is fitted where α is 30,000 to 200,000 per cm, and no gap is given where it ends well below the cells' lowest transitions. The index is at 633 nm, from our DFT code's ε∞, with that spectrum's dispersion.", "check_against_measurements": {"summary": "Against measurements on dense films and bulk glasses of oxides and oxynitrides, this method's mean error, and its root-mean-square error in a change, were: density 1% low and 5% (45 cases); Young's modulus 18% low and 21% (29 cases); index 1% high and 3% (34 cases); dielectric constant κ 3% low and 37% (76 cases); Tauc gap 13% low and 23% (31 cases, and 1 with no value). Over amorphous materials of all sorts, they were 1% high and 2% for 50 bond lengths, and 1% high and 13% for 53 coordination numbers. No formation energy or thermal conductivity was compared. Those cases had ε∞ from VASP's finite field at one k-point, so the index and κ with our DFT code's ε∞ haven't been compared with measurements.", "properties": {"density": {"bar": "met", "least_change_taken_as_resolved": "12%"}, "Young's modulus": {"bar": "missed, with an error in a change of 21% (23% among films), against a bar of 11% and 64% for predicting no change", "least_change_taken_as_resolved": "26%"}, "refractive index": {"bar": "missed, with an error in a change of 4.1% among films, against a bar of 3.5% and 19% for predicting no change", "least_change_taken_as_resolved": "7%"}, "dielectric constant κ": {"bar": "missed, with an error in a change of 37% (45% among films), against a bar of 15% and 90% for predicting no change", "least_change_taken_as_resolved": "57%"}, "mean bond length": {"bar": "missed, with an error in a change of 2.7% among films, against a bar of 2% and 22% for predicting no change", "least_change_taken_as_resolved": "4%"}, "mean coordination number": {"bar": "missed, with an error in a change of 13% (15% among films), against a bar of 10% and 69% for predicting no change", "least_change_taken_as_resolved": "17%"}}}, "atoms_in_the_cell": {"Ga": 10, "In": 10, "O": 62, "Sn": 16}, "density_g_per_cm3": 6.375, "youngs_modulus_gpa": 116.699, "mean_coordination": 5.417, "mean_bond_length_angstrom": 2.047, "formation_energy_ev_per_atom": -1.828, "static_dielectric_constant": 14.416, "refractive_index": 2.1, "bulk_modulus_gpa": 120.619, "shear_modulus_gpa": 43.585, "electronic_dielectric_constant": 4.198, "hse06_gap_between_levels_at_gamma_ev": 2.511, "failures": [], "structure_from_the_learned_potential": {"cubic_cell_side_angstrom": 10.743, "positions_angstrom": {"Ga": [[0.762, 8.87, 5.799], [1.948, 9.02, 8.893], [0.936, 4.977, 2.174], [8.129, 0.651, 5.241], [4.568, 4.385, 7.618], [0.43, 1.216, 4.056], [3.929, 8.517, 3.817], [5.337, 0.074, 3.556], [2.144, 3.04, 5.793], [5.31, 5.396, 10.567]], "In": [[8.302, 9.2, 7.571], [4.346, 5.198, 2.912], [2.91, 0.195, 6.168], [6.67, 3.098, 3.738], [2.202, 6.127, 10.402], [0.081, 0.965, 7.897], [8.438, 5.505, 2.151], [5.05, 8.056, 8.483], [2.841, 6.355, 5.796], [6.412, 6.041, 5.827]], "O": [[0.636, 2.087, 9.663], [1.126, 10.487, 4.88], [2.151, 8.087, 4.547], [5.579, 9.07, 2.901], [8.564, 5.892, 5.297], [2.175, 10.26, 10.461], [6.901, 0.975, 1.589], [0.6, 5.418, 5.981], [8.217, 9.282, 1.035], [6.405, 4.309, 7.179], [9.238, 0.112, 6.669], [1.207, 1.32, 2.357], [4.8, 0.73, 10.222], [9.697, 2.879, 7.826], [4.582, 2.415, 8.153], [5.308, 8.704, 0.164], [2.357, 4.251, 3.08], [1.271, 9.973, 7.451], [1.779, 7.609, 7.048], [0.617, 7.731, 9.516], [4.296, 6.767, 4.271], [1.889, 1.809, 7.112], [3.003, 8.912, 2.182], [10.471, 8.192, 4.129], [1.227, 5.147, 8.682], [5.837, 3.579, 0.044], [9.371, 6.674, 0.57], [3.358, 4.35, 6.173], [4.667, 6.44, 7.04], [9.443, 1.375, 0.939], [9.925, 8.101, 6.619], [2.981, 1.852, 4.609], [7.877, 3.543, 2.129], [1.311, 6.741, 1.708], [6.525, 9.554, 8.512], [4.05, 10.085, 7.774], [7.168, 8.027, 6.111], [10.311, 10.355, 9.703], [6.789, 1.161, 6.744], [2.726, 2.428, 0.628], [0.807, 4.552, 0.408], [9.351, 5.486, 8.328], [9.358, 1.2, 3.806], [10.157, 4.931, 3.189], [8.582, 8.008, 9.227], [4.137, 0.586, 2.245], [6.593, 1.149, 4.235], [7.267, 1.804, 9.214], [8.297, 3.07, 5.442], [0.037, 9.604, 1.543], [6.225, 6.286, 9.163], [8.115, 9.796, 4.086], [6.206, 5.05, 4.033], [4.287, 10.007, 4.868], [8.649, 4.099, 10.337], [6.78, 6.196, 0.868], [0.482, 2.869, 4.944], [3.23, 7.812, 9.478], [3.907, 4.659, 9.362], [4.824, 3.193, 2.696], [7.75, 7.258, 3.016], [3.964, 5.876, 0.97]], "Sn": [[6.652, 8.138, 1.534], [7.717, 2.807, 7.452], [9.863, 8.607, 10.657], [7.59, 2.474, 0.411], [8.12, 6.114, 9.786], [9.871, 4.369, 5.113], [3.042, 2.296, 2.623], [10.551, 3.916, 9.479], [1.149, 8.393, 2.756], [0.596, 0.754, 0.421], [8.557, 0.114, 2.291], [3.935, 10.044, 0.701], [8.615, 7.888, 4.711], [5.613, 0.57, 8.33], [4.152, 2.676, 10.104], [0.165, 6.558, 7.661]]}}, "structure_relaxed_by_dft": {"cubic_cell_side_angstrom": 10.726, "positions_angstrom": {"Ga": [[0.765, 8.848, 5.8], [1.958, 9.01, 8.867], [0.923, 4.979, 2.184], [8.118, 0.662, 5.238], [4.565, 4.4, 7.603], [0.429, 1.22, 4.045], [3.944, 8.503, 3.816], [5.336, 0.093, 3.523], [2.139, 3.049, 5.783], [5.287, 5.38, 10.554]], "In": [[8.29, 9.199, 7.568], [4.359, 5.197, 2.901], [2.906, 0.198, 6.147], [6.673, 3.092, 3.735], [2.183, 6.121, 10.393], [0.087, 0.97, 7.878], [8.393, 5.487, 2.177], [5.051, 8.039, 8.482], [2.841, 6.345, 5.781], [6.387, 6.047, 5.787]], "O": [[0.641, 2.083, 9.644], [1.126, 10.444, 4.829], [2.172, 8.048, 4.538], [5.58, 9.061, 2.886], [8.555, 5.897, 5.328], [2.168, 10.252, 10.433], [6.874, 0.954, 1.627], [0.621, 5.405, 5.972], [8.199, 9.273, 1.009], [6.399, 4.31, 7.141], [9.246, 0.112, 6.653], [1.197, 1.337, 2.336], [4.788, 0.726, 10.201], [9.688, 2.88, 7.806], [4.571, 2.411, 8.114], [5.315, 8.688, 0.153], [2.359, 4.264, 3.094], [1.275, 9.967, 7.42], [1.785, 7.594, 7.049], [0.62, 7.713, 9.503], [4.337, 6.749, 4.281], [1.897, 1.812, 7.109], [3.004, 8.889, 2.172], [10.471, 8.132, 4.137], [1.229, 5.124, 8.666], [5.805, 3.552, 0.052], [9.341, 6.652, 0.576], [3.369, 4.349, 6.141], [4.66, 6.427, 7.039], [9.41, 1.359, 0.917], [9.906, 8.089, 6.624], [2.955, 1.843, 4.592], [7.869, 3.516, 2.114], [1.288, 6.749, 1.704], [6.515, 9.541, 8.508], [4.029, 10.063, 7.769], [7.142, 8.031, 6.112], [10.299, 10.326, 9.675], [6.802, 1.144, 6.756], [2.71, 2.446, 0.62], [0.786, 4.54, 0.416], [9.332, 5.475, 8.308], [9.333, 1.217, 3.791], [10.124, 4.918, 3.202], [8.558, 7.985, 9.214], [4.116, 0.592, 2.22], [6.56, 1.16, 4.269], [7.245, 1.801, 9.208], [8.283, 3.06, 5.442], [0.032, 9.595, 1.547], [6.211, 6.257, 9.144], [8.116, 9.782, 4.089], [6.274, 5.074, 3.958], [4.29, 10.004, 4.86], [8.61, 4.074, 10.293], [6.744, 6.174, 0.885], [0.47, 2.865, 4.947], [3.232, 7.795, 9.478], [3.881, 4.653, 9.346], [4.816, 3.186, 2.727], [7.779, 7.28, 3.003], [3.933, 5.873, 0.976]], "Sn": [[6.652, 8.122, 1.524], [7.704, 2.813, 7.454], [9.849, 8.579, 10.639], [7.562, 2.446, 0.416], [8.102, 6.09, 9.772], [9.849, 4.366, 5.126], [3.034, 2.303, 2.613], [10.527, 3.907, 9.469], [1.152, 8.396, 2.764], [0.592, 0.754, 0.416], [8.553, 0.099, 2.29], [3.927, 10.014, 0.689], [8.607, 7.884, 4.723], [5.596, 0.567, 8.313], [4.124, 2.666, 10.063], [0.17, 6.541, 7.652]]}}, "run_times": ["r²SCAN response to a field in our DFT code, 4 runs (98 atoms): 28 to 32 s each on one H100."]}